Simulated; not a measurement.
{"formula": "Ti4NbRh3", "space_group": "P4/mmm", "property": "plasma frequency and Fermi velocity", "method": {"name": "r²SCAN", "program": "The DFT code and BoltzTraP2 26.3.1", "known_error": "In our tests on 28 metals, its plasma frequencies missed the measured ones by 13% in the median and were mostly too high, most of all in the magnets Fe and FeSn, at 1.7 and 2.6 times the measured."}, "notes": ["BoltzTraP2 interpolated the bands from 1024 irreducible k-points. The sums over the Fermi surface are at 300 K, without spin–orbit coupling. The plasma frequency is Drude's, unscreened. All electrons are taken to have one mean free path λ, which isn't calculated. Correlations that make electrons heavier are left out."], "structure": {"cell": {"a": 3.135, "c": 12.49}, "sites": [["Ti", "2g", 0, 0, 0.1331], ["Ti", "2g", 0, 0, 0.3784], ["Nb", "1c", 0.5, 0.5, 0], ["Rh", "1d", 0.5, 0.5, 0.5], ["Rh", "2h", 0.5, 0.5, 0.2619]], "relaxed_in": "r²SCAN", "starting_structure": "a calculated one from the Alexandria database"}, "values": {"plasma_frequency_eV": 3.95, "rms_fermi_velocity_1e5_m_per_s": 3.09, "resistivity_times_mean_free_path_1e-16_ohm_m2": 10.6, "lowest_plasma_frequency_eV": 2.33, "highest_plasma_frequency_eV": 4.55, "resistivity_times_mean_free_path_along_best_axis_1e-16_ohm_m2": 8.13, "resistivity_times_mean_free_path_along_worst_axis_1e-16_ohm_m2": 26.8}, "ground_state": {"method": "r²SCAN", "program": "dft", "energy_above_hull_meV_per_atom": 48, "magnetic_order": "none"}, "notes_on_the_results": {"notes": ["The plasma frequency is 4.55 eV in the ab plane and 2.33 along c, with a root mean square of 3.95. On their own k-mesh, these sums have 0.96 states per eV and atom at the Fermi level.", "The resistivity times λ is 8.13 × 10⁻¹⁶ Ω m² in the ab plane and 26.8 along c, with a harmonic mean of 10.6."]}, "run_times": {"this_property": ["r²SCAN single point with band energies, 2 runs (8 atoms, 392 k-points): 16 s (bands at 77 k-points) and 23 s (bands at 180 k-points) on 4 vCPUs (AMD EPYC).", "r²SCAN single point with band energies, 5 runs (8 atoms, 392 k-points): from 14 s (bands at 320 k-points) to 21 s (bands at 1,024 k-points) on 16 vCPUs (AMD EPYC), summing to 78 s.", "BoltzTraP2, band interpolation and Boltzmann transport, 4 runs (8 atoms, 10 bands): from 5 s (180 irreducible k-points) to 11 s (1,024 irreducible k-points) on 4 vCPUs, summing to 30 s.", "Together these used 25 vCPU-minutes."]}}